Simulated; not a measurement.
{"property": "binding of a point defect to a dislocation", "host": "GaSb", "host_structure": "zinc-blende", "dislocation": "30° Shockley partial", "burgers_vector": "1/6⟨112⟩, 2.50 Å long", "line": "⟨110⟩", "glide_plane": "{111}", "core": "Ga core", "form": "glide set, with its core atoms paired along the line", "defect": "Sn in place of Ga", "series": ["Substitutes for Ga, and its vacancy, at the 30° Shockley partial (Ga core) in GaSb, by defect", "Sn in place of Ga at the dislocations of GaSb, by dislocation"], "definition": "The defect's energy in the perfect crystal less that at its best place found at the core, each over the same cell without it, so that a positive value means attraction. The defect is defined by the atoms added and removed, and may take any shape. The main value has the Fermi level at the middle of each method's own gap, and on each side the charge that HSE06 makes stable there, among those found. The cores' own bands keep their filling.", "cell": "A periodic cell of 576 atoms, 17.3 Å long along the line, has two straight dislocations of opposite sign, joined by a ribbon of intrinsic stacking fault. Each lies 21 Å from the nearest other, and the cell was strained to cancel its mean stress, except along the line. The two cores are chemically unlike, and can carry opposite charges, which shifts each one's electrostatic potential. One dislocation takes the defect.", "method": "Plane-wave PAW DFT in our DFT code, at 0 K, with no vibrations or spin–orbit coupling. Every run has a cutoff of 330 eV (the middle of its fade, and below the program's default for many elements), with our DFT code's larger frozen core for Sb, and Gaussian smearing of 0.01 eV. r²SCAN relaxed the structures, at its own lattice. The values in HSE06 and a dielectric-dependent r²SCAN hybrid (6.4% exact exchange, which is 1/ε∞ in r²SCAN) are single points on those. Each supercell's energy follows our DFT code's search for lower electronic states, magnetic ones included. The reference is a perfect supercell of 576 atoms with the same length along the line. Forces are under 0.02 eV/Å, at the k-point (¼, ¼, ¼). Charged cells have Kumagai and Oba's correction, with r²SCAN's static permittivity (a mean of 16.8), and the two cells are aligned by the potential at the atoms farthest from the cores. A charge counts only where our own test finds its carriers bound to the defect, and not spread through the cell or along a core. A carrier that only a hybrid's own relaxation would trap is missed.", "search": "At the core the learned potential PET-MAD made 62 relaxations, from unlike sites and from random leaps. At each charge of the main search another learned potential relaxed 42 starts. DFT relaxed 8 structures: the lowest of those and some sites picked for their strain or bonding, and at other charges its own lowest and some with a bond opened. The perfect crystal was searched likewise, with 6 in DFT.", "known_errors": "This kind of calculation missed its small check against measurements. In Si, r²SCAN binds neutral O 44% and neutral B 90% more strongly than measured, and neutral Au 53% more weakly, though measurements average over sites. A weaker check of sites, mostly against images of nitride alloys, passed with 9 of 10: in eight cases in GaN, AlN and diamond (four from one experiment) r²SCAN puts the solute on the observed side of the core, as its size alone would, and in GaN it picks the dislocation that gathers more Al, but not the one that gathers more Mg. Binding energies in other hosts, and the charge levels, are unchecked. In 15 repeats, a cell with 1.8 times the atoms changed r²SCAN's binding by 0.025 eV (3%) on average, and by up to 0.08 eV (20%) for a charged dopant in GaAs. In 5, a longer line changed it by 0.016 eV (1%) on average. In 29 random cases, two searches from different seeds, one twice as wide and neither with exchanges of atoms, gave main values within 0.05 eV in 25. For a vacancy and an interstitial in SiC they differed by 0.6 and 0.7 eV (19 and 66%). In 6 cases the energy at some charge differed by over 0.1 eV, so the other charges and the levels are less sure. On 67 bindings in 14 semiconductors, r²SCAN in VASP differed by 0.024 eV (2%) on average, and at most by 0.18 eV (43%), for Cu in InP. That leaves out five in which VASP ended in another spin state, and those in which it gave no value. In 58 tests of r²SCAN, PBEsol and RPBE on small cells, these settings gave forces within 0.5% of those at 600 eV with the default cores.", "doubts": ["A charged defect's binding here includes the electrostatic potential of a charged line, which depends on the distance to the other core, and in a real crystal on its screening.", "Some of these results are doubtful; see the notes after them."], "charge": {"at_the_core": 1, "in_the_perfect_crystal": 1}, "binding_energy_eV": {"r²SCAN": 0.49, "HSE06": 0.52, "dielectric-dependent r²SCAN hybrid": 0.51}, "agreement": "All find attraction. They span 0.03 eV, or 6% of their mean size.", "by_charge": {"+1": {"r²SCAN at the core": "1 Ga + 3 Sb at 2.73–2.85 Å, 0.0 μB", "r²SCAN in the perfect crystal": "4 Sb at 2.81 Å, 0.0 μB", "binding_eV": {"r²SCAN": 0.49, "HSE06": 0.52}}, "0": {"r²SCAN at the core": "leaves electrons in a band", "r²SCAN in the perfect crystal": "leaves electrons in a band"}, "−1": {"r²SCAN at the core": "leaves electrons in a band", "r²SCAN in the perfect crystal": "3 Sb + 3 Ga at 2.83–3.28 Å, 0.0 μB, and metastable, as freeing carriers to a band gains 1.23 eV"}}, "charge_levels": {"about": "Transitions between the charges that count, in eV above the perfect crystal's valence edge, so with no shallow, hydrogen-like ones. HSE06 has only the charges that r²SCAN makes stable, or nearly so, in or near its gap, at the core or in the crystal. The core's are given only within the window in which the clean core stays neutral, as judged by the clean array's bands and by opening a bond to trap two carriers.", "r²SCAN": {"crystal's_gap": 0.42, "in_the_perfect_crystal": "none found", "window": [0.09, 0.36], "at_the_core": "none found", "binding_eV_with_the_Fermi_level_at_the_window's_ends": [0.49, 0.49]}, "HSE06": {"crystal's_gap": 0.78, "in_the_perfect_crystal": "none found", "window": [0.1, 0.69], "at_the_core": "none found", "binding_eV_with_the_Fermi_level_at_the_window's_ends": [0.52, 0.52]}}, "by_place": {"about": "r²SCAN's binding at each unlike place that it relaxed, with the charge +1 there and in the perfect crystal.", "columns": ["x from the core's middle (Å)", "y", "the clean site's volume (% over the crystal's)", "nearest atoms", "binding (eV)"], "rows": [[0.1, 0.6, -5.2, "1 Ga + 3 Sb at 2.73–2.85 Å", 0.49], [0.0, 0.6, -4.7, "1 Ga + 3 Sb at 2.73–2.84 Å", 0.48], [2.0, -3.1, 5.0, "4 Sb at 2.83–2.88 Å", 0.19], [-11.2, 11.0, 0.1, "4 Sb at 2.81–2.82 Å", -0.01, "between the dislocations"]]}, "structures_in_r²SCAN": {"about": "Of the main states. Atoms are given in Å from the guest, with z along the line, and at the core y normal to {111}. The crystal's nearest neighbours are 2.66 Å apart. A Löwdin charge depends on its basis, and suits only a comparison of the two places.", "clean_core": {"period_ang": 8.67, "in_8.67_ang_of_line": {"rings_of_3_4_5_or_7_atoms": {"5": 3}, "atoms_without_their_four_usual_neighbours": {"Ga bonded to 1 Ga and 3 Sb": 2}}, "shortest_and_longest_bonds_ang": {"Ga–Sb": [2.61, 2.76], "Ga–Ga": [2.51, 2.51]}, "least_and_greatest_bond_angle_deg": [87, 130]}, "at_the_core": {"ang_from_the_core's_middle": 0.6, "side": "the extra half-plane's (compressed)", "clean_site's_Voronoi_volume_percent_over_the_crystal's": -5.2, "clean_site's_neighbours": {"Ga": 1, "Sb": 3}, "electron's_potential_energy_at_the_clean_site_over_the_far_atoms'_eV": 0.5, "nearest_atoms": "1 Ga + 3 Sb at 2.73–2.85 Å", "ang_off_its_site": 0.04, "host_atoms_that_moved_over_0.3_bonds": 0, "Lowdin_charge_e": 0.16, "moment_added_to_the_cell_muB": 0.0, "charge_correction_eV": 0.04, "atoms": ["Sn 0.00 0.00 0.00", "Ga -0.08 0.02 -2.72", "Sb 2.43 -1.22 0.56", "Sb -0.01 2.64 0.96", "Sb -2.27 -1.13 1.29", "Ga -3.65 -0.27 -0.86", "Ga -1.28 3.50 -1.17", "Ga 3.57 -0.28 -1.66", "Sb -2.39 -1.14 -3.03", "Sb -0.05 2.57 -3.33", "Ga 2.50 3.39 0.78", "Ga 1.94 -3.83 0.10", "Sb 2.10 -1.11 -3.75", "Ga 3.43 -0.19 2.85", "Sb -3.69 2.41 -0.99", "Ga -1.99 -3.77 1.73", "Sb 3.66 2.40 -1.42", "Sb -0.64 -4.58 -0.38"]}, "in_the_perfect_crystal": {"nearest_atoms": "4 Sb at 2.81 Å", "ang_off_its_site": 0.0, "host_atoms_that_moved_over_0.3_bonds": 0, "Lowdin_charge_e": 0.16, "moment_added_to_the_cell_muB": 0.0, "charge_correction_eV": 0.04, "atoms": ["Sn 0.00 0.00 0.00", "Sb 1.33 -0.94 -2.30", "Sb 1.33 -0.94 2.30", "Sb 0.00 2.81 0.00", "Sb -2.65 -0.94 0.00", "Ga -0.02 0.02 -4.39", "Ga -0.02 0.02 4.39", "Ga -3.79 0.02 -2.21", "Ga 2.56 3.57 0.00", "Ga -1.28 3.57 -2.21", "Ga -2.51 -3.60 0.00", "Ga 1.26 -3.60 -2.17", "Ga -1.28 3.57 2.22", "Ga -3.79 0.02 2.22", "Ga 3.82 0.02 -2.18", "Ga 3.82 0.01 2.18", "Ga 1.26 -3.60 2.18"]}}, "notes_on_the_results": {"doubts": ["Our DFT code warned of gap_may_close in HSE06 and the dielectric-dependent r²SCAN hybrid."]}, "run_times": ["r²SCAN relaxation of the host alone in the dipole's cell, with a search for lower electronic states, in our DFT code (576 atoms): 65 s on one H100.", "a search of a defect's sites and shapes, with the learned potential PET-MAD, 2 runs (576 atoms): 155 to 280 s each on 16 vCPUs (AMD EPYC 9755).", "r²SCAN relaxation of the defect in the dipole's cell, with a search for lower electronic states, in our DFT code, 8 runs (576 atoms): 61 to 165 s each on one H100.", "relaxations with a learned potential, and not DFT, 6 runs (576 atoms): 4 to 9 s each on one shared H100.", "HSE06 single point of the defect in the dipole's cell, with a search for lower electronic states, in our DFT code, 2 runs (576 atoms): 131 to 136 s each on one H100.", "HSE06 single point of the host alone in the dipole's cell, with a search for lower electronic states, in our DFT code (576 atoms): 136 s on one H100.", "r²SCAN relaxation of carriers that the clean core traps, in the dipole's cell, with a search for lower electronic states, in our DFT code, 2 runs (576 atoms): 66 to 72 s each on one H100.", "HSE06 single point of carriers that the clean core traps, in the dipole's cell, with a search for lower electronic states, in our DFT code (576 atoms): 133 s on one H100.", "dielectric-dependent r²SCAN hybrid single point of the defect in the dipole's cell, with a search for lower electronic states, in our DFT code (576 atoms): 173 s on one H100.", "dielectric-dependent r²SCAN hybrid single point of the host alone in the dipole's cell, with a search for lower electronic states, in our DFT code (576 atoms): 178 s on one H100.", "r²SCAN relaxation of the host alone in the perfect supercell, with a search for lower electronic states, in our DFT code (576 atoms): 57 s on one H100.", "r²SCAN relaxation of the defect in the perfect supercell, with a search for lower electronic states, in our DFT code, 6 runs (576 atoms): 60 to 162 s each on one H100.", "HSE06 single point of the defect in the perfect supercell, with a search for lower electronic states, in our DFT code (576 atoms): 142 s on one H100.", "HSE06 single point of the host alone in the perfect supercell, with a search for lower electronic states, in our DFT code (576 atoms): 136 s on one H100.", "dielectric-dependent r²SCAN hybrid single point of the defect in the perfect supercell, with a search for lower electronic states, in our DFT code (576 atoms): 169 s on one H100.", "dielectric-dependent r²SCAN hybrid single point of the host alone in the perfect supercell, with a search for lower electronic states, in our DFT code (576 atoms): 161 s on one H100."]}